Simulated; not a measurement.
{"material": "SrTiO₃/NaNbO₃ on KTaO₃(001)", "family": "junctions of perovskite oxides", "design": {"substrate": "KTaO3", "face": "001", "first": "SrTiO3", "second": "NaNbO3"}, "junction": "SrTiO₃/NaNbO₃ on KTaO₃(001)", "structure": "perovskite", "substrate": "KTaO₃", "face": "(001)", "method": {"program": "dft", "version": "0.2.0 for most permittivities and relaxations of superlattices", "settings": "PAW at 520 eV. Each layer is relaxed in r²SCAN as a strained bulk crystal. Its band edges are those of a dielectric-dependent hybrid, which is PBE0 with its share of exact exchange set once to the inverse of the layer's electronic permittivity in r²SCAN. r²SCAN adds the shifts from a finer k-mesh and from spin–orbit coupling. The potentials at the atoms of an r²SCAN superlattice line up the two layers, whose middles are held while the interfaces relax, and the barriers are the mean of its two interfaces'."}, "check_against_measurements": {"summary": "The barrier for holes was compared with five measured junctions (Schafranek et al., 2011; Treske et al., 2015; Baniecki et al., 2017; Kim et al., 2019; Hoffmann et al., 2026), which are too few for a verdict. Two of the five are photoemission values that their authors think 0.3 and 0.4 eV too small, and two more junctions were left out since laboratories disagree. Its mean error was 0.58 eV in a value, more than the measured values' mean size of 0.34 eV, and 0.43 eV in a change between two junctions, which beats predicting no change (0.73 eV) only through one of the five. Two barriers calculated as 1.1 eV were measured as 0.16 and 0.30 eV, and one calculated as −0.54 eV as 0.15 eV. HSE06, which hadn't been chosen beforehand, did better on the same five, with 0.37 eV in a value and 0.16 eV in a change. The barrier for electrons did worse than predicting no change, with a mean error of 1.2 eV on six junctions, whose values were derived from valence offsets and gaps, or from tunnelling fits that their authors call underestimates (Kim et al., 2017 and 2019; Cho et al., 2021). Alloys and the gaps are unchecked.", "properties": {"barrier for holes": {"bar": "missed, with too few cases, an error in a change of 0.43 eV, against a bar of 0.35 and 0.73 for predicting no change, and an error in a value of 0.58 eV, against a bar of 0.17", "least_change_taken_as_resolved": "0.75 eV"}}, "failed": {"barrier for electrons": "an error in a change of 0.83 eV, against a bar of 0.13 and 0.27 for predicting no change"}}, "warnings": "An alloy is one small ordered cell, the interfaces are undoped, and the atoms don't vibrate. Whether a layer could be grown, or would relax its strain, separate or take another structure, is untested. Each bulk layer keeps a centre of inversion, so a ferroelectric is calculated unpolarised. The superlattice's free planes can polarise. In five junctions with a titanate, barring their moves in the plane changed the r²SCAN line-up by up to 0.05 eV. Relaxed in the DFT code's r²SCAN, eleven alloys' lattice constants lay from 0.1% below to 0.8% above the interpolated ones, so an alloy's strains can be out by that much. Two B cations in equal amounts are in rock-salt order, whose gap may be far from a random alloy's. The layers share an AO plane at one interface and a BO₂ plane at the other, and the barriers are the mean of the two. Those planes leave no charge even where the cations' valences differ, so any electron gas is left out.", "definitions": "The barrier for electrons is the second layer's conduction edge less the first's, and that for holes is the first's valence edge less the second's. Of the four methods, the last is the result, and the only one that the check against measurements speaks of. The substrate only sets the lattice in the plane. Strain is positive under tension, against a lattice that in an alloy is interpolated linearly between calculated ones.", "barriers_from_the_first_layer_into_the_second_eV": {"r²SCAN": {"electrons": -0.209, "holes": 0.125}, "HSE06": {"electrons": -0.392, "holes": 0.11}, "dielectric-dependent hybrid": {"electrons": -0.324, "holes": 0.117}, "that hybrid with spin–orbit coupling": {"electrons": -0.342, "holes": 0.118}}, "calculated_alignment": "staggered (type II)", "layers": [{"material": "SrTiO₃", "is_an_ordered_model_of_an_alloy": false, "strains_along_the_cell_vectors_in_the_plane_percent": [2.15, 2.15], "principal_strains_in_the_plane_percent": [2.15, 2.15], "strain_along_the_growth_percent": -1.34, "mean_bonds_A": {"Ti–O": 1.976}, "mean_B_O_B_angles_degrees": {"in the plane": 174.3, "across the plane": 171.3}, "electronic_permittivity_r2scan": 5.69, "share_of_exact_exchange": 0.176, "orbitals_of_the_edges_r2scan": {"valence": {"O 2p": 0.998}, "conduction": {"O 2p": 0.008, "Ti 3d": 0.992}}, "gap_eV": {"r²SCAN": 2.226, "HSE06": 3.309, "dielectric-dependent hybrid": 3.376, "that hybrid with spin–orbit coupling": 3.371}, "structure_before_relaxing_A": {"symbols": ["O", "O", "O", "O", "O", "O", "O", "O", "O", "O", "O", "O", "Ti", "Ti", "Ti", "Ti", "Sr", "Sr", "Sr", "Sr"], "cell": [[5.643, 0.0, 0.0], [0.0, 5.643, 0.0], [0.0, 0.0, 7.712735]], "positions": [[1.269675, 1.551825, -0.192821], [4.091175, 1.269675, 0.192821], [1.551825, 4.373325, -0.192821], [4.373325, 4.091175, 0.192821], [0.282146, 0.0, 1.928184], [2.539354, 2.8215, 1.928184], [1.269675, 1.551825, 4.049189], [4.091175, 1.269675, 3.663546], [1.551825, 4.373325, 4.049189], [4.373325, 4.091175, 3.663546], [-0.282146, 0.0, 5.784551], [3.103646, 2.8215, 5.784551], [0.0, 0.0, 0.0], [2.8215, 2.8215, 0.0], [0.0, 0.0, 3.856367], [2.8215, 2.8215, 3.856367], [2.8215, 0.0, 1.928184], [0.0, 2.8215, 1.928184], [2.8215, 0.0, 5.784551], [0.0, 2.8215, 5.784551]]}, "structure_after_relaxing_A": {"symbols": ["O", "O", "O", "O", "O", "O", "O", "O", "O", "O", "O", "O", "Ti", "Ti", "Ti", "Ti", "Sr", "Sr", "Sr", "Sr"], "cell": [[5.643, 0.0, 0.0], [0.0, 5.643, 0.0], [0.0, 0.0, 7.70737]], "positions": [[1.410666, 1.41084, 7.608095], [4.232166, 1.41066, 0.099275], [1.410834, 4.23234, 7.608095], [4.232334, 4.23216, 0.099275], [0.146539, 3e-05, 1.926843], [2.674961, 2.82153, 1.926843], [1.410666, 1.41084, 3.95296], [4.232166, 1.41066, 3.75441], [1.410834, 4.23234, 3.95296], [4.232334, 4.23216, 3.75441], [5.496461, -3e-05, 5.780528], [2.968039, 2.82147, 5.780528], [0.0, 0.0, 0.0], [2.8215, 2.8215, 0.0], [0.0, -0.0, 3.853685], [2.8215, 2.8215, 3.853685], [2.817383, -4.8e-05, 1.926843], [0.004117, 2.821452, 1.926843], [2.825617, 4.8e-05, 5.780528], [-0.004117, 2.821548, 5.780528]]}}, {"material": "NaNbO₃", "is_an_ordered_model_of_an_alloy": false, "strains_along_the_cell_vectors_in_the_plane_percent": [2.75, 2.75], "principal_strains_in_the_plane_percent": [2.75, 2.75], "strain_along_the_growth_percent": -0.6, "mean_bonds_A": {"Nb–O": 1.999}, "mean_B_O_B_angles_degrees": {"in the plane": 164.4, "across the plane": 156.8}, "electronic_permittivity_r2scan": 5.62, "share_of_exact_exchange": 0.178, "orbitals_of_the_edges_r2scan": {"valence": {"O 2p": 0.999}, "conduction": {"O 2p": 0.034, "Nb 4d": 0.963}}, "gap_eV": {"r²SCAN": 2.142, "HSE06": 3.027, "dielectric-dependent hybrid": 3.168, "that hybrid with spin–orbit coupling": 3.147}, "structure_before_relaxing_A": {"symbols": ["O", "O", "O", "O", "O", "O", "O", "O", "O", "O", "O", "O", "Nb", "Nb", "Nb", "Nb", "Na", "Na", "Na", "Na"], "cell": [[5.643, 0.0, 0.0], [0.0, 5.643, 0.0], [0.0, 0.0, 7.641623]], "positions": [[1.269675, 1.551825, -0.191037], [4.091175, 1.269675, 0.191037], [1.551825, 4.373325, -0.191037], [4.373325, 4.091175, 0.191037], [0.282155, 0.0, 1.910406], [2.539345, 2.8215, 1.910406], [1.269675, 1.551825, 4.011849], [4.091175, 1.269675, 3.629774], [1.551825, 4.373325, 4.011849], [4.373325, 4.091175, 3.629774], [-0.282155, 0.0, 5.731217], [3.103655, 2.8215, 5.731217], [0.0, 0.0, 0.0], [2.8215, 2.8215, 0.0], [0.0, 0.0, 3.820811], [2.8215, 2.8215, 3.820811], [2.8215, 0.0, 1.910406], [0.0, 2.8215, 1.910406], [2.8215, 0.0, 5.731217], [0.0, 2.8215, 5.731217]]}, "structure_after_relaxing_A": {"symbols": ["O", "O", "O", "O", "O", "O", "O", "O", "O", "O", "O", "O", "Nb", "Nb", "Nb", "Nb", "Na", "Na", "Na", "Na"], "cell": [[5.643, 0.0, 0.0], [0.0, 5.643, 0.0], [0.0, 0.0, 7.720411]], "positions": [[1.410083, 1.41151, 7.446484], [4.231583, 1.40999, 0.273927], [1.411417, 4.23301, 7.446484], [4.232917, 4.23149, 0.273927], [0.396273, 4.8e-05, 1.930103], [2.425227, 2.821548, 1.930103], [1.410083, 1.41151, 4.134132], [4.231583, 1.40999, 3.586278], [1.411417, 4.23301, 4.134132], [4.232917, 4.23149, 3.586278], [5.246727, -4.8e-05, 5.790308], [3.217773, 2.821452, 5.790308], [0.0, 0.0, -0.0], [2.8215, 2.8215, -0.0], [-0.0, 0.0, 3.860205], [2.8215, 2.8215, 3.860205], [2.866687, -0.000634, 1.930103], [-0.045187, 2.820866, 1.930103], [2.776313, 0.000634, 5.790308], [0.045187, 2.822134, 5.790308]]}}], "superlattice": {"thicknesses_A": {"NaNbO₃": 21.2, "SrTiO₃": 25.0}, "atoms_held": [1, 3, 6, 8, 11, 14, 17, 20, 23, 26, 29, 31, 34, 36, 39, 42, 45, 48, 51, 53, 56, 59, 63, 66, 70, 73, 76, 79, 82, 85, 89, 92, 95, 98, 102, 105, 108, 111, 115, 118], "structure_before_relaxing_A": {"symbols": ["O", "O", "O", "O", "O", "O", "O", "O", "O", "O", "O", "O", "O", "O", "O", "O", "O", "O", "O", "O", "O", "O", "O", "O", "O", "O", "O", "O", "O", "O", "O", "O", "O", "Nb", "Nb", "Nb", "Nb", "Nb", "Nb", "Nb", "Nb", "Nb", "Nb", "Nb", "Na", "Na", "Na", "Na", "Na", "Na", "Na", "Na", "Na", "Na", "Na", "O", "O", "O", "O", "O", "O", "O", "O", "O", "O", "O", "O", "O", "O", "O", "O", "O", "O", "O", "O", "O", "O", "O", "O", "O", "O", "O", "O", "O", "O", "O", "O", "O", "O", "O", "O", "O", "O", "O", "Ti", "Ti", "Ti", "Ti", "Ti", "Ti", "Ti", "Ti", "Ti", "Ti", "Ti", "Ti", "Ti", "Sr", "Sr", "Sr", "Sr", "Sr", "Sr", "Sr", "Sr", "Sr", "Sr", "Sr", "Sr", "Sr"], "cell": [[5.643, 0.0, 0.0], [0.0, 5.643, 0.0], [0.0, 0.0, 46.280083]], "positions": [[1.410083, 1.41151, 46.006156], [1.410083, 1.41151, 7.446484], [1.410083, 1.41151, 15.166895], [4.231583, 1.40999, 7.994338], [4.231583, 1.40999, 15.714749], [1.411417, 4.23301, 46.006156], [1.411417, 4.23301, 7.446484], [1.411417, 4.23301, 15.166895], [4.232917, 4.23149, 7.994338], [4.232917, 4.23149, 15.714749], [0.396273, 4.8e-05, 1.930103], [0.396273, 4.8e-05, 9.650514], [0.396273, 4.8e-05, 17.370925], [2.425227, 2.821548, 1.930103], [2.425227, 2.821548, 9.650514], [2.425227, 2.821548, 17.370925], [1.410083, 1.41151, 4.134132], [1.410083, 1.41151, 11.854543], [1.410083, 1.41151, 19.574954], [4.231583, 1.40999, 3.586278], [4.231583, 1.40999, 11.306689], [4.231583, 1.40999, 19.0271], [1.411417, 4.23301, 4.134132], [1.411417, 4.23301, 11.854543], [1.411417, 4.23301, 19.574954], [4.232917, 4.23149, 3.586278], [4.232917, 4.23149, 11.306689], [4.232917, 4.23149, 19.0271], [5.246727, 5.642952, 5.790308], [5.246727, 5.642952, 13.510719], [3.217773, 2.821452, 5.790308], [3.217773, 2.821452, 13.510719], [3.217773, 2.821452, 21.23113], [-0.0, -0.0, 0.0], [-0.0, -0.0, 7.720411], [-0.0, -0.0, 15.440822], [2.8215, 2.8215, 7.720411], [2.8215, 2.8215, 15.440822], [-0.0, -0.0, 3.860205], [-0.0, -0.0, 11.580616], [-0.0, -0.0, 19.301027], [2.8215, 2.8215, 3.860205], [2.8215, 2.8215, 11.580616], [2.8215, 2.8215, 19.301027], [2.866687, 5.642366, 1.930103], [2.866687, 5.642366, 9.650514], [2.866687, 5.642366, 17.370925], [5.597813, 2.820866, 1.930103], [5.597813, 2.820866, 9.650514], [5.597813, 2.820866, 17.370925], [2.776313, 0.000634, 5.790308], [2.776313, 0.000634, 13.510719], [0.045187, 2.822134, 5.790308], [0.045187, 2.822134, 13.510719], [0.045187, 2.822134, 21.23113], [1.410666, 1.41084, 23.058698], [1.410666, 1.41084, 30.766068], [1.410666, 1.41084, 38.473438], [4.232166, 1.41066, 23.257248], [4.232166, 1.41066, 30.964618], [4.232166, 1.41066, 38.671988], [4.232166, 1.41066, 0.099275], [1.410834, 4.23234, 23.058698], [1.410834, 4.23234, 30.766068], [1.410834, 4.23234, 38.473438], [4.232334, 4.23216, 23.257248], [4.232334, 4.23216, 30.964618], [4.232334, 4.23216, 38.671988], [4.232334, 4.23216, 0.099275], [0.146539, 3e-05, 25.084816], [0.146539, 3e-05, 32.792186], [0.146539, 3e-05, 40.499556], [2.674961, 2.82153, 25.084816], [2.674961, 2.82153, 32.792186], [2.674961, 2.82153, 40.499556], [1.410666, 1.41084, 27.110933], [1.410666, 1.41084, 34.818303], [1.410666, 1.41084, 42.525673], [4.232166, 1.41066, 26.912383], [4.232166, 1.41066, 34.619753], [4.232166, 1.41066, 42.327123], [1.410834, 4.23234, 27.110933], [1.410834, 4.23234, 34.818303], [1.410834, 4.23234, 42.525673], [4.232334, 4.23216, 26.912383], [4.232334, 4.23216, 34.619753], [4.232334, 4.23216, 42.327123], [5.496461, 5.64297, 21.231131], [5.496461, 5.64297, 28.938501], [5.496461, 5.64297, 36.645871], [5.496461, 5.64297, 44.353241], [2.968039, 2.82147, 28.938501], [2.968039, 2.82147, 36.645871], [2.968039, 2.82147, 44.353241], [-0.0, -0.0, 23.157973], [-0.0, -0.0, 30.865343], [-0.0, -0.0, 38.572713], [2.8215, 2.8215, 23.157973], [2.8215, 2.8215, 30.865343], [2.8215, 2.8215, 38.572713], [2.8215, 2.8215, -0.0], [-0.0, -0.0, 27.011658], [-0.0, -0.0, 34.719028], [-0.0, -0.0, 42.426398], [2.8215, 2.8215, 27.011658], [2.8215, 2.8215, 34.719028], [2.8215, 2.8215, 42.426398], [2.817383, 5.642952, 25.084816], [2.817383, 5.642952, 32.792186], [2.817383, 5.642952, 40.499556], [0.004117, 2.821452, 25.084816], [0.004117, 2.821452, 32.792186], [0.004117, 2.821452, 40.499556], [2.825617, 4.8e-05, 21.231131], [2.825617, 4.8e-05, 28.938501], [2.825617, 4.8e-05, 36.645871], [2.825617, 4.8e-05, 44.353241], [5.638883, 2.821548, 28.938501], [5.638883, 2.821548, 36.645871], [5.638883, 2.821548, 44.353241]]}, "structure_after_relaxing_A": {"symbols": ["O", "O", "O", "O", "O", "O", "O", "O", "O", "O", "O", "O", "O", "O", "O", "O", "O", "O", "O", "O", "O", "O", "O", "O", "O", "O", "O", "O", "O", "O", "O", "O", "O", "Nb", "Nb", "Nb", "Nb", "Nb", "Nb", "Nb", "Nb", "Nb", "Nb", "Nb", "Na", "Na", "Na", "Na", "Na", "Na", "Na", "Na", "Na", "Na", "Na", "O", "O", "O", "O", "O", "O", "O", "O", "O", "O", "O", "O", "O", "O", "O", "O", "O", "O", "O", "O", "O", "O", "O", "O", "O", "O", "O", "O", "O", "O", "O", "O", "O", "O", "O", "O", "O", "O", "O", "Ti", "Ti", "Ti", "Ti", "Ti", "Ti", "Ti", "Ti", "Ti", "Ti", "Ti", "Ti", "Ti", "Sr", "Sr", "Sr", "Sr", "Sr", "Sr", "Sr", "Sr", "Sr", "Sr", "Sr", "Sr", "Sr"], "cell": [[5.643, 0.0, 0.0], [0.0, 5.643, 0.0], [0.0, 0.0, 46.280083]], "positions": [[1.41037, 1.468092, 46.04015], [1.410083, 1.41151, 7.446484], [1.284738, 1.567921, 15.148181], [4.231583, 1.40999, 7.994338], [4.086916, 1.248049, 15.677049], [1.481119, 4.266497, 46.068674], [1.411417, 4.23301, 7.446484], [1.569121, 4.378568, 15.214484], [4.232917, 4.23149, 7.994338], [4.408856, 4.086938, 15.712794], [0.390525, 0.091883, 1.954885], [0.396273, 4.8e-05, 9.650514], [0.3633, 0.165229, 17.36611], [2.541474, 2.846039, 1.938238], [2.425227, 2.821548, 9.650514], [2.546795, 2.799289, 17.357138], [1.247071, 1.591526, 4.144882], [1.410083, 1.41151, 11.854543], [1.253695, 1.615126, 19.578995], [4.069548, 1.228756, 3.605438], [4.231583, 1.40999, 11.306689], [4.037639, 1.188883, 19.148953], [1.576557, 4.398836, 4.11581], [1.411417, 4.23301, 11.854543], [1.648806, 4.454473, 19.413607], [4.409311, 4.077341, 3.610256], [4.232917, 4.23149, 11.306689], [4.441383, 4.053437, 19.038644], [5.262895, 5.619355, 5.796461], [5.246727, 5.642952, 13.510719], [3.21465, 2.784289, 5.790128], [3.217773, 2.821452, 13.510719], [3.116102, 2.88354, 21.216801], [-0.104484, -0.015406, 0.085346], [0.0, 0.0, 7.720411], [-0.18671, -0.031622, 15.473634], [2.8215, 2.8215, 7.720411], [2.641464, 2.824684, 15.400283], [-0.205997, -0.027481, 3.84965], [0.0, 0.0, 11.580616], [-0.159811, -0.055969, 19.267076], [2.610967, 2.84448, 3.88529], [2.8215, 2.8215, 11.580616], [2.645037, 2.834715, 19.328855], [2.717098, 5.582783, 1.927961], [2.866687, 5.642366, 9.650514], [2.694661, 5.602543, 17.338416], [5.393493, 2.686057, 1.928997], [5.597813, 2.820866, 9.650514], [5.427466, 2.622811, 17.362595], [2.716651, 0.084104, 5.812614], [2.776313, 0.000634, 13.510719], [-0.04911, 2.850707, 5.840868], [0.045187, 2.822134, 13.510719], [-0.142395, 2.819914, 21.446181], [1.433886, 1.463574, 23.019231], [1.410666, 1.41084, 30.766068], [1.448721, 1.420406, 38.460991], [4.23691, 1.366565, 23.269168], [4.232166, 1.41066, 30.964618], [4.273984, 1.403672, 38.683503], [4.218372, 1.361951, 0.145083], [1.477044, 4.261481, 23.086319], [1.410834, 4.23234, 30.766068], [1.446131, 4.224893, 38.467211], [4.264411, 4.260297, 23.3469], [4.232334, 4.23216, 30.964618], [4.270293, 4.250117, 38.688839], [4.316144, 4.190666, 0.182224], [0.178568, 0.045628, 25.088898], [0.146539, 3e-05, 32.792186], [0.179855, 0.012508, 40.504029], [2.646415, 2.789645, 25.086964], [2.674961, 2.82153, 32.792186], [2.647028, 2.816057, 40.502932], [1.379137, 1.393221, 27.149], [1.410666, 1.41084, 34.818303], [1.372375, 1.402549, 42.568747], [4.199755, 1.431492, 26.917822], [4.232166, 1.41066, 34.619753], [4.201944, 1.428283, 42.305425], [1.364754, 4.241257, 27.113367], [1.410834, 4.23234, 34.818303], [1.371451, 4.248937, 42.553033], [4.18564, 4.228531, 26.889185], [4.232334, 4.23216, 34.619753], [4.195418, 4.23391, 42.285866], [5.469831, 5.551779, 21.204492], [5.465962, 5.633538, 28.942861], [5.496461, 5.64297, 36.645871], [5.427652, 5.628743, 44.355793], [2.953459, 2.834964, 28.940811], [2.968039, 2.82147, 36.645871], [3.044971, 2.844758, 44.359688], [-0.145703, -0.002583, 23.191589], [0.0, 0.0, 30.865343], [-0.095222, 0.004447, 38.576448], [2.678511, 2.843839, 23.161332], [2.8215, 2.8215, 30.865343], [2.718097, 2.824011, 38.575453], [2.652447, 2.818307, 0.037982], [0.108528, 0.006149, 27.026149], [0.0, 0.0, 34.719028], [0.09348, 0.012177, 42.41981], [2.925947, 2.825132, 27.004824], [2.8215, 2.8215, 34.719028], [2.92485, 2.837914, 42.443717], [2.801425, 5.655819, 25.097783], [2.817383, 5.642952, 32.792186], [2.817512, 5.653611, 40.488959], [-0.010318, 2.815779, 25.07565], [0.004117, 2.821452, 32.792186], [0.004172, 2.829033, 40.506335], [2.735586, 0.054307, 21.34856], [2.860925, -0.000476, 28.948716], [2.825617, 4.8e-05, 36.645871], [2.816737, 0.020022, 44.327953], [5.673108, 2.824397, 28.952656], [5.638883, 2.821548, 36.645871], [5.625556, 2.836124, 44.348047]]}}, "run_times": ["r²SCAN relaxation of a strained layer in the DFT code, 4 runs (20 atoms): 23 to 55 s each on 16 vCPUs (AMD EPYC, Intel Xeon).", "r²SCAN bands and permittivity of a strained layer in the DFT code, 2 runs (20 atoms): 62 to 179 s each on 16 vCPUs (AMD EPYC, Intel Xeon).", "r²SCAN, HSE06, dielectric-dependent hybrid and spin–orbit levels of a strained layer in the DFT code, 2 runs (20 atoms): 100 to 224 s each on 16 vCPUs (AMD EPYC, Intel Xeon).", "r²SCAN relaxation of the superlattice (120 atoms): 493 s on 16 vCPUs (Intel Xeon)."]}